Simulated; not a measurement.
{"formula": "ZrBr", "space_group": "R-3m", "property": "relaxed structure and formation energy", "method": {"name": "r²SCAN+rVV10", "program": "dft", "known_error": "On layered crystals in our tests, it missed measured formation enthalpies by 0.08 eV per atom and volumes by 1.9% on average. Its competing phases and elements may have used any of our builds. Put on one zero, their energies agreed within 0.13 meV per atom in nine of ten, but about one magnetic run in fifty ended in another state."}, "notes": ["A learned potential took the relaxation's first steps, and DFT finished it. No distortion of lower symmetry was looked for, except any that an order of spins or orbitals brings, so the crystal may be unstable against one.", "The hull is built from a list of measured and predicted phases of these elements, in the same method. Most of those were relaxed by a learned potential and then loosely by DFT, which in a few left the potential's cell as it was.", "In our tests the cohesive energies of 22 transition metals missed by 0.4 eV per atom on average, and a compound carries its elements' errors in proportion."], "caution": "Some of these results are doubtful; see the notes after them.", "structure": {"cell": {"a": 3.516, "c": 28.12}, "sites": [["Zr", "6c", 0, 0, 0.2082], ["Br", "6c", 0, 0, 0.3915]], "relaxed_in": "r²SCAN+rVV10", "before_relaxation": {"source": "a measured one from the Crystallography Open Database", "space_group": "R-3m", "cell": {"a": 3.503, "c": 28.071}, "sites": [["Zr", "6c", 0, 0, 0.2092], ["Br", "6c", 0, 0, 0.3917]]}}, "values": {"formation_energy_eV_per_atom": -1.182, "energy_above_hull_meV_per_atom": 0, "cohesive_energy_eV_per_atom": 4.91, "band_gap_eV": 0.0, "states_at_fermi_level_per_eV_per_atom": 0.16, "unenhanced_sommerfeld_coefficient_mJ_per_K2_per_mol_of_atoms": 0.37, "density_g_per_cm3": 5.66, "volume_Å3_per_atom": 25.09, "magnetic_order": "none", "dimensions_of_bonding": 2, "is_polar": false, "nearest_neighbours_Å": {"Zr–Br": 2.77}, "neighbours": {"Zr": "3 Br at 2.77 Å and 9 Zr (3 at 3.09 and 6 at 3.52 Å)", "Br": "3 Zr at 2.77 Å"}, "lowest_mixture_of_other_formulas": [{"formula": "ZrBr2", "space_group": "R3m", "share_of_atoms": 0.75, "formation_energy_eV_per_atom": -1.515, "structure_is_from": "our own calculations"}, {"formula": "Zr", "share_of_atoms": 0.25}], "energy_above_that_mixture_meV_per_atom": -45}, "measured": ["Measured at an unlisted temperature: a = 3.503 Å and c = 28.071 Å (Daake and Corbett, Inorganic Chemistry 16, 2029, 1977; COD 4343762). The relaxed volume is 0.9% larger. In the measured cell, the relaxed fractional coordinates put every atom within 0.03 Å of its measured place.", "Measured: volume 24.86 Å³/atom (diffraction)."], "notes_on_the_results": {"notes": ["The states at the Fermi level are averaged over about 0.1 eV. Its bands overlap so little that this average may be what gives it most of them, so they and the Sommerfeld coefficient are only rough.", "Through its 3 Br, Zr shares corners with 6 Zr (Zr–Br–Zr 79°).", "The strongest bonds, judged by their lengths, form layers, and the shortest contact between those is Br–Br at 3.85 Å.", "The formation energy is relative to ω-Zr (lower in r²SCAN+rVV10 than its usual form) and solid Br₂.", "Learned potentials relaxed some other structures of this formula and put them higher, and DFT didn't calculate them. The nearest is in space group P-3m1, and is estimated to lie about 85 meV per atom higher.", "The relaxed crystal is itself among the listed phases, one from the Materials Project, and the Materials Project or the COD lists a sample in its space group.", "No lower state came from starting with parallel or opposed spins.", "Any gap is under 0.05 eV, as the valence and conduction bands touch or nearly do.", "Its bands, in r²SCAN+rVV10, touch or overlap only slightly, and that functional can close a real gap."]}, "run_times": {"relaxation_and_ground_state": ["r²SCAN+rVV10 single point, 11 runs: from 3 s (4 atoms, 196 k-points, light settings) to 9 s (8 atoms, 98 k-points, spin-polarised, light settings) on 4 vCPUs (AMD EPYC), summing to 60 s.", "r²SCAN+rVV10 single point (8 atoms, 128 k-points, spin-polarised, light settings): 5 s on 16 vCPUs (AMD EPYC).", "r²SCAN+rVV10 relaxation (4 atoms, 432 k-points, 6 steps): 9 s on 4 vCPUs (AMD EPYC).", "r²SCAN+rVV10 relaxation (4 atoms, 2,700 k-points, 4 steps): 10 s on 16 vCPUs (AMD EPYC).", "r²SCAN+rVV10 single point with band energies, 2 runs (4 atoms, 578 k-points): 7 s (bands at 42 k-points) and 13 s (bands at 267 k-points) on 4 vCPUs (AMD EPYC).", "r²SCAN+rVV10 single point with band energies (4 atoms, 578 k-points, bands at 776 k-points): 9 s on 16 vCPUs (AMD EPYC).", "Together these used 12 vCPU-minutes."]}}